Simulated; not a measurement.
{"material": "amorphous Sb₅₀S₂₅Se₂₅", "nominal_atomic_percent": {"S": 25.0, "Sb": 50.0, "Se": 25.0}, "how_its_cells_were_made": "A learned potential (a NEP) cooled 6 melts of about 100 atoms (starting temperature 1200 K) at 0.7 K/ps, under 0.3 GPa, and another, PET-MAD, annealed them. VASP, in r²SCAN+rVV10 without spin, then relaxed each glass's atoms and volume at 0 K. The melts were cooled under a load, which was chosen to bring six trial glasses near their measured densities. So fast a quench leaves more disorder than a real glass has, and the composition may really crystallise or unmix.", "cell": "Number 5 of 6. One cell's values scatter about the glass's.", "atoms_in_the_cell": {"S": 25, "Sb": 50, "Se": 25}, "structure": {"method": "A learned potential's quench, last relaxed in r²SCAN+rVV10 by our DFT code.", "cubic_cell_side_angstrom": 14.372, "positions_angstrom": {"S": [[7.19, 11.04, 7.03], [12.25, 7.53, 0.19], [2.54, 3.33, 13.13], [7.15, 2.8, 7.32], [7.92, 11.3, 10.57], [10.94, 13.12, 5.47], [7.2, 12.89, 13.48], [8.48, 5.48, 11.85], [6.46, 6.03, 8.99], [11.7, 4.08, 10.4], [0.59, 10.58, 10.8], [10.51, 12.57, 8.73], [4.42, 0.67, 8.38], [4.34, 10.7, 11.63], [1.26, 8.82, 13.82], [5.95, 3.75, 0.63], [1.58, 5.85, 0.99], [12.85, 3.49, 6.47], [12.4, 10.11, 2.87], [10.19, 1.56, 0.85], [6.59, 5.73, 3.37], [11.16, 9.64, 10.7], [4.96, 8.86, 2.42], [9.42, 4.83, 0.93], [13.05, 5.73, 3.03]], "Sb": [[10.93, 9.64, 0.89], [10.5, 0.69, 8.87], [6.92, 11.86, 1.3], [7.59, 8.86, 10.5], [13.33, 12.19, 8.57], [4.44, 9.27, 13.62], [10.25, 11.84, 11.14], [11.21, 6.83, 4.21], [8.89, 3.43, 13.31], [6.29, 0.75, 13.93], [3.07, 0.73, 3.35], [4.08, 2.93, 9.33], [0.85, 2.93, 0.53], [6.49, 6.07, 6.53], [10.41, 3.01, 6.41], [5.46, 1.99, 4.22], [7.49, 3.6, 2.55], [5.07, 11.66, 8.1], [11.67, 3.37, 1.96], [2.68, 13.68, 5.92], [1.92, 1.97, 11.11], [0.58, 12.63, 12.12], [3.48, 0.01, 14.27], [3.12, 10.31, 2.71], [9.32, 9.0, 8.2], [13.79, 6.5, 9.38], [1.67, 2.74, 4.93], [10.75, 10.74, 4.6], [4.83, 9.25, 9.71], [14.27, 7.65, 1.6], [8.2, 7.24, 0.23], [5.52, 6.17, 1.18], [5.89, 13.8, 9.96], [11.46, 2.54, 12.33], [7.2, 14.11, 5.1], [7.75, 0.49, 7.82], [1.8, 6.54, 12.97], [7.83, 4.01, 9.51], [10.75, 6.23, 11.14], [0.32, 12.78, 4.51], [3.18, 13.77, 11.49], [13.27, 14.3, 6.48], [13.43, 9.21, 12.2], [13.0, 5.94, 6.6], [0.73, 10.26, 5.86], [13.62, 13.77, 1.43], [9.87, 0.69, 4.29], [2.5, 6.12, 7.7], [6.41, 9.71, 5.01], [10.93, 13.66, 0.2]], "Se": [[14.23, 0.82, 13.68], [12.51, 9.86, 6.44], [10.23, 6.52, 8.61], [4.34, 6.83, 12.44], [4.1, 11.28, 4.86], [9.71, 4.68, 4.52], [12.98, 4.22, 14.13], [4.82, 8.07, 6.32], [9.69, 12.24, 2.01], [9.11, 8.12, 2.53], [1.61, 11.62, 7.89], [1.29, 8.18, 8.79], [13.57, 14.06, 10.39], [0.99, 6.11, 5.57], [9.32, 0.96, 11.11], [7.1, 9.64, 13.83], [4.09, 11.94, 0.68], [6.76, 0.3, 2.08], [12.85, 11.12, 13.84], [1.07, 4.52, 9.22], [5.97, 2.98, 11.07], [8.46, 7.79, 6.01], [13.31, 1.44, 3.02], [3.94, 3.61, 5.81], [1.24, 1.26, 7.17]]}}, "density": {"method": "The volume that VASP's r²SCAN+rVV10 gave after the learned potential's quench.", "known_error": "It was about 4% under the measured density in 32 chalcogenide glasses and films.", "g_per_cm3": 4.96}, "thermal_conductivity": {"method": "Calculated by the harmonic theory of Allen and Feldman, in r²SCAN+rVV10 without spin, by our plane-wave PAW DFT code. That relaxed the cell's atoms again at its volume, to 0.003 eV/Å, and found its force constants by perturbation theory, at 300 eV and Γ. They were interpolated to 4×4×4 wavevectors, with the long-ranged forces of the Born charges. A mode's diffusivity sums its couplings to the others by the heat flux, and we gave that sum's delta function a Gaussian's standard deviation of 0.38 meV, which is four spacings of the lower half of the modes. The modes have Bose–Einstein statistics, and the structure is frozen at every temperature. Anharmonicity, the long free paths of sound waves, any electrons' heat and a film's interfaces are left out.", "known_error": "It usually reads low, and it failed its check on changes. For about 35 chalcogenide glasses and films at room temperature, it gave a median of about 0.75 of the measured value, and 0.6 to 1.15 for eight in ten. Most bulk selenides read about 0.7, as did Ge₂Sb₂Te₅, the best-measured film, while one laboratory's films and two Te-rich glasses mostly read high. It followed the changes among bulk Ge–Ga–Se glasses, but among like tellurides it did worse than assuming none. Other temperatures are unchecked, and many such glasses soften or crystallise below 600 K.", "at_300_k_w_per_m_k": 0.174, "along_x_y_and_z_at_300_k_w_per_m_k": [0.168, 0.185, 0.168], "by_temperature_w_per_m_k": {"100 K": 0.154, "150 K": 0.165, "200 K": 0.17, "250 K": 0.172, "300 K": 0.174, "400 K": 0.175, "500 K": 0.176, "600 K": 0.176}}, "dielectric_response": {"method": "Perturbation theory in r²SCAN+rVV10 by our DFT code, on one shifted k-point, with the ions' part from the harmonic modes at Γ. One soft mode can dominate that part in a cell.", "known_error": "These weren't checked against measurements, and defect levels in a quenched cell's gap can inflate them. In 99 chalcogenide cells the electronic constant was a median 6% above that of a method in VASP, and the static one 9%. In this cell, the program warned that the k-points may be too few for this response.", "electronic_dielectric_constant": 12.4, "static_dielectric_constant": 38.8, "mean_born_charges_e": {"S": -2.48, "Sb": 2.43, "Se": -2.37}}, "run_times": ["r²SCAN+rVV10 relaxation, perturbation theory with a field and Allen–Feldman sums in our DFT code (100 atoms): 903 s on 16 vCPUs (AMD EPYC)."]}